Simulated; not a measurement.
{"formula": "CaMgGa", "space_group": "Pmmn", "property": "relaxed structure and formation energy", "method": {"name": "r²SCAN", "program": "dft", "known_error": "On alloys and other crystals with few anions or none in our tests, it missed measured formation enthalpies by 0.05 eV per atom and volumes by 1.5% on average. Its competing phases and elements may have used any of our builds. Put on one zero, their energies agreed within 0.13 meV per atom in nine of ten, but about one magnetic run in fifty ended in another state."}, "notes": ["The hull is built from a list of measured and predicted phases of these elements, in the same method. Most of those were relaxed by a learned potential and then loosely by DFT, which in a few left the potential's cell as it was.", "The states at the Fermi level are averaged over about 0.1 eV.", "The formation energy is relative to fcc Ca, hcp Mg and α-Ga."], "values": {"formation_energy_eV_per_atom": -0.396, "energy_above_hull_meV_per_atom": 0, "cohesive_energy_eV_per_atom": 2.61, "band_gap_eV": 0.0, "states_at_fermi_level_per_eV_per_atom": 0.41, "unenhanced_sommerfeld_coefficient_mJ_per_K2_per_mol_of_atoms": 0.96, "density_g_per_cm3": 3.02, "volume_Å3_per_atom": 24.6, "magnetic_order": "none", "dimensions_of_bonding": 3, "is_polar": false, "nearest_neighbours_Å": {"Mg–Ga": 2.85, "Ca–Ga": 3.17}, "neighbours": {"Ca": "5 Ga (4 at 3.17 and 1 at 3.26 Å), 4 Mg (2 at 3.42 and 2 at 3.61 Å) and 4 Ca at 3.88 Å", "Mg": "4 Ga (2 at 2.85 and 2 at 2.92 Å), 4 Mg at 3.05 Å and 4 Ca (2 at 3.42 and 2 at 3.61 Å)", "Ga": "4 Mg (2 at 2.85 and 2 at 2.92 Å) and 5 Ca (4 at 3.17 and 1 at 3.26 Å)"}, "lowest_mixture_of_other_formulas": [{"formula": "CaMg2Ga", "space_group": "Cmcm", "share_of_atoms": 0.667, "formation_energy_eV_per_atom": -0.301, "structure_is_from": "Alexandria"}, {"formula": "CaGa", "space_group": "Cmcm", "share_of_atoms": 0.333, "formation_energy_eV_per_atom": -0.534, "structure_is_from": "the Materials Project"}], "energy_above_that_mixture_meV_per_atom": -17}, "structure": {"origin_choice": 2, "cell": {"a": 4.127, "b": 4.496, "c": 7.955}, "sites": [["Ca", "2a", 0.25, 0.25, 0.1507], ["Mg", "2b", 0.25, 0.75, 0.506], ["Ga", "2a", 0.25, 0.25, 0.7409]], "relaxed_in": "r²SCAN", "before_relaxation": {"source": "a calculated one from the Alexandria database", "space_group": "Pmmn", "origin_choice": 2, "cell": {"a": 4.173, "b": 4.54, "c": 7.921}, "sites": [["Ca", "2a", 0.25, 0.25, 0.1515], ["Mg", "2b", 0.25, 0.75, 0.507], ["Ga", "2a", 0.25, 0.25, 0.7408]]}}, "notes_on_the_results": {"notes": ["DFT reaches this structure both by itself and after a learned potential has taken the relaxation's first steps. No distortion of lower symmetry was looked for, except any that an order of spins or orbitals brings, so the crystal may be unstable against one.", "Another structure of this formula, one from Alexandria in space group P-62m, is level with the crystal, and its volume is about 2% smaller.", "No lower state came from starting with parallel or opposed spins."]}, "run_times": {"relaxation_and_ground_state": ["The learned potential PET-MAD, first guess at the structure, which DFT may not use (6 atoms): 13 s on 4 vCPUs (AMD EPYC).", "r²SCAN single point, 8 runs: from 7 s (6 atoms, 224 k-points, light settings) to 28 s (12 atoms, 112 k-points, spin-polarised, light settings) on 4 vCPUs (AMD EPYC), summing to 1.8 min.", "r²SCAN single point, 3 runs (12 atoms, 108 k-points, spin-polarised, light settings): 9 to 11 s each on 16 vCPUs (AMD EPYC), summing to 30 s.", "r²SCAN relaxation, 2 runs (6 atoms): 16 s (280 k-points, 6 steps) and 17 s (100 k-points, 8 steps) on 4 vCPUs (AMD EPYC).", "r²SCAN relaxation (6 atoms, 630 k-points, 8 steps): 14 s on 16 vCPUs (AMD EPYC).", "r²SCAN single point with band energies (6 atoms, 320 k-points, bands at 282 k-points): 7 s on 16 vCPUs (AMD EPYC).", "Together these used 24 vCPU-minutes."]}}